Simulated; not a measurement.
{"material": "amorphous SiO₂/largely crystalline HfO₂ with an oxide layer of 50% W and 50% Yb, at 10.9×10¹⁴ cations/cm²", "family": "thinner and thicker dipole layers between amorphous silica and largely crystalline hafnia", "design": {"dopant": "Yb", "codopant": "W", "share": 50, "cations": 12}, "added_cations_1e14_per_cm2": {"W": 5.44, "Yb": 5.44}, "method": "Learned potentials made this structure. NEP89 quenched the two films, and PET-MAD relaxed them, and then, with every mass set to 25 u, melted the middle of the stack at 5000 K, held it at 3200 K for 4.5 ps, cooled it to 1400 K in 9 ps and then to 100 K, and relaxed it. r²SCAN in VASP at 420 eV (PAW, Γ point, dipole correction) then relaxed it for up to 12 steps, towards 0.12 eV/Å. Atoms tagged 0 stayed where the potentials put them, and those tagged 2 moved as one body. A threshold shift is the vacuum step of a blank, which is the same stack with a layer of HfO₂, less this stack's. The learned potential is poor for open 4f shells, so it melted Lu in place of Yb, and only the DFT relaxation tells the two apart. There Yb is trivalent, with its 4f electrons held in the core, so their levels are left out of the gap. Our DFT code has no PAW file of Eu, Gd or Yb with 4f in the core, so VASP calculated these cells. The undoped ones are our DFT code's. The blank's layer has as many cations as this one. What HSE06 adds to the blank is taken from a blank with eight. No cell was tested for whether bonds still join the silica to the hafnia.", "check_against_measurements": "At this dose the method failed its check. With La, Al and Y, mean shifts from the blank were 0.37 V off, where predicting no shift gives 0.29, though the three came out in the measured order. From the stack with no layer, which wasn't the check's zero, they were 0.20 V off. The measured values were interpolated or scaled from other doses, and the other elements and quantities are unchecked at this one. No measured shift was compared for W. No measured shift was compared for Yb.", "limits": "There is no silicon channel, gate metal or fixed charge, and the layer was put at the interface by hand. The potentials have no explicit long-range electrostatics. PET-MAD's energies favour large dipoles more than r²SCAN's do, so it probably exaggerates differences between layers. The slab's free faces can set its gap. The melt's height is fixed by an assumed volume for each oxide, which the added thickness mostly repeats.", "note": "This is one small glass. Its step scatters from glass to glass by 0.6 to 1.2 V, depending on the layer, so only the mean of many is a prediction. A state's shares are of its weight inside VASP's PAW spheres, and another division would give other shares.", "zero_of_the_shifts": "The blank only adds HfO₂ to HfO₂, which should shift nothing, yet its vacuum step lies 0.41 ± 0.05 V from that of the stack with no layer, for an unknown cause. So the zero of these shifts is unsure by about that much, and those from the blank were mostly more negative than the measured ones. This layer's mean shift is negative from the blank and positive from the stack with no layer, so the calculation doesn't show which way it moves a threshold.", "threshold_shift_of_all_cells_V": {"mean": -0.281, "standard_error": 0.092, "cells": 128, "mean_from_the_stack_with_no_layer": 0.129}, "r2SCAN": {"vacuum_step_hafnia_less_silica_eV": -3.057, "slab_gap_eV": 0.626, "highest_filled_state_shares": {"Si": 0.03, "O": 0.97, "Hf": 0.0, "W": 0.0, "Yb": 0.0}, "lowest_empty_state_shares": {"Si": 0.0, "O": 0.2, "Hf": 0.11, "W": 0.69, "Yb": 0.0}, "threshold_shift_V": 1.542, "largest_force_left_eV_per_angstrom": 0.431, "dopants": {"W": {"effective_coordination_number": 4.35, "oxygen_bond_angstrom": 1.843, "share_of_its_oxygens_on_Si": 0.14, "share_of_its_oxygens_on_Hf": 0.46}, "Yb": {"effective_coordination_number": 5.17, "oxygen_bond_angstrom": 2.181, "share_of_its_oxygens_on_Si": 0.5, "share_of_its_oxygens_on_Hf": 0.12}}, "Si_O_Si_bridges": 40, "oxygens_on_one_Si": 16, "O_O_bonds": 0}, "structure_from_the_learned_potentials": {"cell_angstrom": [10.5, 10.5, 32.0], "elements": "Si Si O O O Si O Si Si O O Si O O Si O O O O O O Si O O Si Si Si Si O O O Si O O O O Si O Si O O O O O Si O O O Si O O Si O Si O O Si O O O Si O Si O O O O O Si O Si O Hf O Hf O O O O O O O O O Hf Hf Hf Hf O O O O O O O Hf Hf Hf O O O O O Hf Hf O O O O Hf O Hf O O O Hf O Hf Hf O Hf O O Hf O O O O Hf Hf Hf O Hf O O O O O Hf O Hf O O O O W O O O Yb O O O O W O O O O O O O O O O Yb W W Yb O O O W W O O O Yb O Yb Yb O O", "tags": "110100111011100001001011010000100110001000000011011111000101111100111011111111111121212121222112112221222221222212122122121212212121112121111222111111111111111111111111111111111111111", "positions_angstrom": [[9.44, 6.076, 12.575], [5.778, 7.54, 9.775], [6.332, 1.3, 5.447], [2.844, 5.142, 13.342], [5.314, 8.679, 8.654], [4.929, 1.329, 6.3], [7.401, 2.154, 13.842], [8.435, 3.885, 10.807], [9.404, 9.285, 13.087], [9.841, 3.925, 7.174], [7.077, 3.599, 11.631], [5.692, 8.46, 15.261], [1.434, 3.452, 11.758], [1.359, 10.039, 5.693], [8.41, 9.022, 7.641], [3.289, 8.158, 5.874], [5.456, 6.79, 6.67], [9.027, 5.384, 11.164], [3.045, 9.826, 7.886], [9.927, 9.384, 7.212], [4.546, 6.631, 10.272], [8.284, 3.799, 7.635], [1.318, 1.048, 10.802], [5.62, 0.762, 18.213], [10.483, 0.13, 6.338], [1.985, 9.38, 13.503], [7.74, 1.018, 6.221], [6.879, 6.454, 7.364], [4.402, 2.863, 6.38], [0.426, 1.409, 7.209], [0.45, 9.809, 13.248], [3.821, 6.833, 6.653], [3.861, 0.31, 5.61], [7.11, 8.49, 16.017], [9.524, 2.712, 11.192], [8.003, 7.577, 7.036], [0.567, 2.962, 7.6], [3.082, 6.84, 8.131], [0.594, 2.489, 10.755], [7.867, 2.301, 7.208], [8.279, 9.181, 9.233], [9.19, 0.723, 5.467], [6.716, 6.516, 8.984], [3.444, 5.372, 6.026], [4.472, 10.071, 8.66], [1.948, 3.514, 7.026], [5.733, 9.604, 14.055], [3.816, 10.473, 10.133], [2.856, 9.693, 6.256], [0.864, 7.438, 20.752], [4.822, 1.301, 15.385], [3.439, 5.829, 9.375], [6.549, 8.278, 10.999], [3.361, 0.773, 15.634], [8.104, 3.951, 9.227], [0.556, 2.949, 9.218], [3.469, 4.04, 6.976], [8.675, 9.874, 11.77], [7.447, 10.14, 7.003], [2.865, 9.983, 12.257], [6.28, 2.946, 12.891], [1.462, 8.881, 10.234], [1.895, 4.973, 12.04], [0.592, 5.813, 12.724], [3.98, 4.497, 8.481], [5.157, 0.792, 7.834], [2.354, 5.471, 10.538], [2.073, 7.787, 13.647], [2.188, 10.154, 10.693], [7.414, 4.981, 6.94], [7.572, 9.587, 10.627], [9.343, 7.673, 12.815], [7.741, 6.75, 22.445], [9.5, 7.698, 22.975], [7.502, 1.306, 22.391], [4.075, 5.087, 20.937], [2.624, 6.274, 15.928], [4.712, 9.051, 16.535], [9.131, 5.292, 22.086], [2.45, 0.059, 22.298], [6.126, 5.421, 22.326], [7.305, 0.147, 20.363], [2.384, 9.518, 26.545], [4.172, 7.976, 21.143], [2.382, 2.834, 25.019], [2.407, 3.865, 21.185], [5.881, 8.083, 25.025], [5.985, 9.023, 21.015], [4.132, 6.68, 24.539], [5.697, 0.108, 22.284], [9.383, 9.514, 26.55], [7.632, 9.202, 24.732], [2.381, 1.458, 26.492], [7.593, 2.782, 21.043], [5.795, 2.638, 22.854], [4.134, 0.169, 26.116], [2.345, 8.928, 20.999], [9.497, 3.625, 20.948], [2.382, 6.708, 26.494], [0.632, 9.202, 24.729], [0.635, 6.681, 24.538], [5.597, 8.749, 19.044], [0.632, 3.952, 24.726], [5.882, 2.835, 25.019], [7.633, 0.168, 26.118], [2.38, 4.267, 26.546], [7.63, 6.682, 24.538], [2.331, 5.287, 22.647], [4.131, 1.431, 24.535], [7.633, 5.418, 26.118], [0.635, 1.43, 24.534], [9.382, 2.834, 25.019], [9.418, 2.523, 22.832], [5.884, 4.263, 26.548], [5.959, 7.88, 22.869], [4.132, 5.418, 26.12], [7.634, 1.43, 24.535], [7.546, 1.664, 18.54], [0.633, 5.418, 26.117], [9.383, 6.705, 26.492], [0.556, 1.079, 22.383], [4.133, 3.952, 24.731], [2.267, 7.835, 22.843], [9.382, 8.084, 25.023], [2.166, 1.957, 15.354], [4.135, 9.204, 24.728], [9.382, 1.454, 26.488], [0.714, 2.471, 20.942], [2.383, 8.084, 25.022], [4.054, 1.328, 22.459], [0.633, 0.169, 26.115], [9.146, 0.094, 22.229], [4.207, 6.452, 22.439], [0.858, 2.696, 17.8], [5.882, 9.512, 26.553], [9.351, 0.945, 19.409], [9.383, 4.265, 26.546], [2.365, 2.582, 22.894], [5.742, 3.895, 20.965], [0.207, 0.096, 16.636], [0.558, 6.398, 22.474], [5.883, 1.452, 26.486], [7.633, 3.952, 24.729], [5.88, 6.703, 26.494], [0.378, 4.987, 15.374], [1.48, 6.323, 19.258], [7.179, 2.941, 16.922], [2.534, 7.722, 18.965], [0.65, 5.029, 20.715], [6.873, 0.605, 15.195], [5.924, 4.148, 13.971], [5.252, 5.05, 16.979], [9.295, 8.836, 18.818], [4.047, 2.566, 20.892], [0.621, 1.762, 16.334], [3.075, 0.42, 17.218], [6.517, 0.272, 10.627], [0.477, 9.988, 20.823], [2.403, 4.823, 19.028], [5.059, 2.019, 12.5], [2.737, 10.062, 14.756], [0.155, 6.323, 18.1], [8.714, 9.836, 14.444], [7.994, 0.432, 17.07], [3.498, 10.138, 19.757], [10.014, 4.448, 17.324], [9.173, 9.864, 20.237], [6.641, 4.578, 17.932], [5.049, 0.026, 12.114], [8.045, 5.284, 16.901], [6.018, 3.114, 19.047], [8.886, 3.588, 18.992], [1.271, 6.475, 14.831], [4.486, 9.943, 18.174], [6.637, 5.41, 19.562], [8.676, 5.334, 13.74], [7.846, 8.25, 21.009], [4.354, 5.291, 14.855], [9.704, 2.667, 15.711], [9.055, 9.037, 16.469], [7.889, 3.963, 14.969], [0.193, 7.66, 15.596], [5.184, 7.086, 14.689]]}, "structure_after_r2SCAN": {"cell_angstrom": [10.5, 10.5, 32.0], "elements": "Si Si O O O Si O Si Si O O Si O O Si O O O O O O Si O O Si Si Si Si O O O Si O O O O Si O Si O O O O O Si O O O Si O O Si O Si O O Si O O O Si O Si O O O O O Si O Si O Hf O Hf O O O O O O O O O Hf Hf Hf Hf O O O O O O O Hf Hf Hf O O O O O Hf Hf O O O O Hf O Hf O O O Hf O Hf Hf O Hf O O Hf O O O O Hf Hf Hf O Hf O O O O O Hf O Hf O O O O W O O O Yb O O O O W O O O O O O O O O O Yb W W Yb O O O W W O O O Yb O Yb Yb O O", "tags": "110100111011100001001011010000100110001000000011011111000101111100111011111111111121212121222112112221222221222212122122121212212121112121111222111111111111111111111111111111111111111", "positions_angstrom": [[9.48, 5.991, 12.518], [5.773, 7.542, 9.771], [6.332, 1.3, 5.447], [2.837, 5.001, 13.321], [5.314, 8.679, 8.654], [4.929, 1.329, 6.3], [7.499, 1.918, 13.669], [8.454, 3.787, 10.778], [9.479, 9.176, 12.983], [9.841, 3.925, 7.174], [7.087, 3.473, 11.577], [5.893, 8.157, 15.021], [1.456, 3.326, 11.745], [1.359, 10.039, 5.693], [8.41, 9.022, 7.641], [3.289, 8.158, 5.874], [5.456, 6.79, 6.67], [9.048, 5.273, 11.147], [3.045, 9.826, 7.886], [9.927, 9.384, 7.212], [4.548, 6.623, 10.281], [8.284, 3.799, 7.635], [1.312, 0.949, 10.757], [5.78, 0.274, 17.963], [10.483, 0.13, 6.338], [2.064, 9.184, 13.423], [7.74, 1.018, 6.221], [6.879, 6.454, 7.364], [4.402, 2.863, 6.38], [0.426, 1.409, 7.209], [0.532, 9.635, 13.213], [3.821, 6.833, 6.653], [3.861, 0.31, 5.61], [7.257, 8.054, 15.847], [9.53, 2.604, 11.175], [8.003, 7.577, 7.036], [0.567, 2.962, 7.6], [3.082, 6.84, 8.131], [0.599, 2.391, 10.717], [7.867, 2.301, 7.208], [8.279, 9.181, 9.233], [9.19, 0.723, 5.467], [6.716, 6.516, 8.984], [3.444, 5.372, 6.026], [4.472, 10.071, 8.66], [1.948, 3.514, 7.026], [5.915, 9.393, 13.939], [3.844, 10.448, 10.14], [2.856, 9.693, 6.256], [1.172, 7.15, 20.392], [4.898, 0.972, 15.371], [3.452, 5.825, 9.36], [6.518, 8.327, 10.997], [3.445, 0.442, 15.628], [8.104, 3.951, 9.227], [0.556, 2.949, 9.218], [3.469, 4.04, 6.976], [8.751, 9.848, 11.719], [7.447, 10.14, 7.003], [2.91, 9.944, 12.254], [6.333, 2.753, 12.815], [1.562, 8.759, 10.274], [1.918, 4.846, 11.972], [0.633, 5.7, 12.647], [3.98, 4.497, 8.481], [5.157, 0.792, 7.834], [2.386, 5.39, 10.52], [2.222, 7.591, 13.484], [2.221, 10.077, 10.679], [7.414, 4.981, 6.94], [7.596, 9.603, 10.616], [9.37, 7.586, 12.655], [7.836, 6.452, 22.042], [9.599, 7.391, 22.57], [7.564, 0.983, 22.034], [4.191, 4.726, 20.609], [2.785, 6.165, 15.823], [4.871, 8.711, 16.316], [9.268, 5.032, 21.672], [2.48, -0.189, 22.094], [6.235, 5.106, 21.999], [7.346, -0.153, 20.104], [2.474, 9.218, 26.143], [4.205, 7.53, 20.822], [2.471, 2.533, 24.618], [2.491, 3.571, 20.8], [5.971, 7.782, 24.623], [5.939, 8.751, 20.747], [4.222, 6.379, 24.137], [5.812, -0.193, 22.084], [9.473, 9.214, 26.148], [7.721, 8.901, 24.33], [2.471, 1.157, 26.09], [7.708, 2.48, 20.731], [5.858, 2.334, 22.467], [4.224, -0.132, 25.715], [2.51, 8.733, 20.803], [9.612, 3.327, 20.578], [2.472, 6.408, 26.093], [0.722, 8.901, 24.327], [0.725, 6.38, 24.136], [5.702, 8.227, 18.801], [0.722, 3.651, 24.325], [5.972, 2.534, 24.618], [7.723, -0.133, 25.716], [2.47, 3.966, 26.144], [7.72, 6.381, 24.137], [2.391, 5.015, 22.234], [4.221, 1.13, 24.134], [7.722, 5.117, 25.716], [0.724, 1.129, 24.132], [9.472, 2.533, 24.617], [9.533, 2.26, 22.475], [5.973, 3.962, 26.147], [6.035, 7.554, 22.497], [4.222, 5.117, 25.718], [7.723, 1.129, 24.133], [7.638, 1.328, 18.309], [0.723, 5.117, 25.715], [9.472, 6.404, 26.09], [0.614, 0.796, 22.042], [4.222, 3.652, 24.329], [2.32, 7.596, 22.528], [9.472, 7.783, 24.622], [2.302, 1.661, 15.368], [4.225, 8.904, 24.326], [9.472, 1.153, 26.086], [0.818, 2.175, 20.619], [2.473, 7.784, 24.62], [4.144, 0.994, 21.999], [0.723, -0.132, 25.714], [9.229, -0.194, 21.978], [4.342, 6.057, 22.089], [0.984, 2.433, 17.731], [5.971, 9.211, 26.152], [9.42, 0.648, 19.228], [9.473, 3.964, 26.145], [2.511, 2.339, 22.508], [5.855, 3.553, 20.639], [0.321, -0.219, 16.604], [0.652, 6.101, 22.047], [5.973, 1.152, 26.085], [7.723, 3.652, 24.328], [5.969, 6.403, 26.092], [0.621, 4.707, 15.279], [1.79, 6.317, 18.788], [7.268, 2.608, 16.647], [2.744, 7.861, 18.526], [0.78, 4.722, 20.191], [6.988, 0.436, 15.081], [6.084, 3.927, 13.949], [5.472, 4.838, 16.809], [9.433, 8.524, 18.586], [4.12, 2.266, 20.49], [0.709, 1.458, 16.274], [3.161, 0.004, 17.22], [6.586, 0.324, 10.636], [0.581, 9.646, 20.586], [2.679, 4.813, 18.548], [5.054, 1.878, 12.509], [2.79, 9.751, 14.757], [0.358, 6.241, 17.752], [8.783, 9.67, 14.361], [8.132, 0.105, 16.902], [4.089, 9.928, 19.991], [10.292, 4.243, 17.189], [9.236, 9.522, 20.02], [6.866, 4.246, 17.707], [5.097, -0.115, 12.048], [8.29, 4.95, 16.708], [6.107, 2.774, 18.755], [8.951, 3.267, 18.673], [1.444, 6.237, 14.647], [4.614, 9.468, 17.975], [6.864, 5.047, 19.37], [8.794, 5.274, 13.743], [7.892, 8.022, 20.716], [4.477, 5.073, 14.762], [9.837, 2.412, 15.605], [9.171, 8.71, 16.26], [8.114, 3.716, 14.778], [0.26, 7.407, 15.308], [5.307, 6.837, 14.402]]}, "run_times": ["melt and quench of 2 cells with the learned potential PET-MAD, 64 runs (183 atoms): 2,363 to 5,221 s each on 4 vCPUs (AMD EPYC, Intel Xeon).", "r²SCAN relaxation in VASP, 128 runs (183 atoms): 1,918 to 6,652 s each on 16 vCPUs (AMD EPYC, Intel Xeon).", "HSE06 single point in VASP, 4 runs (183 atoms): 1,917 to 3,871 s each on 16 vCPUs (AMD EPYC)."]}